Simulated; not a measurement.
{"formula": "MgPdCu4", "space_group": "F-43m", "property": "optical response and colour of a metal", "method": {"name": "r²SCAN", "program": "dft", "known_error": "In our tests on 21 metals, its reflectance near 633 nm missed the measured one by 4 percentage points in the median, but by 19 to 28 in copper, TiN and AuAl₂, and in an earlier test by 38 in VN."}, "notes": ["The spectrum is that of independent particles, without local fields or spin–orbit coupling. The free electrons' damping isn't calculated, but taken as 0.1 eV. The transitions between bands are smeared by 0.1 eV, and their lifetimes, which would smooth peaks and dips, are left out.", "A reflectance is a flat surface's at normal incidence, and the colour is that of its mirror reflection in daylight. They and ε are means over polarisations. The film is free-standing and has that mean ε, and the sunlight is AM1.5G. The sphere is far smaller than the wavelength, and a value for a range is a mean over photon energy. The dip is the lowest clear local minimum from 390 to 750 nm, and its place is only rough.", "r²SCAN puts the filled d bands of Cu too high, so any transitions from them begin too low, in a true metal by some tenths of an eV.", "The lowest plasmon is taken as the first energy at which ε₁ rises through zero with an ε₂ under 2, or under 5 if that zero is sharp."], "values": {"unscreened_plasma_energy_of_free_electrons_eV": 6.16, "lowest_plasmon_eV": null, "interband_onset_eV": null, "reflectance_percent": {"450 nm": 62, "550 nm": 66, "633 nm": 64, "650 nm": 64}, "permittivity_at_633_nm": {"ε1": -9.3, "ε2": 19}, "dip_in_reflectance": {"wavelength_nm": 400, "reflectance_percent": 58}, "interband_ε2": {"0.5 eV": 99, "0.75 eV": 54, "1 eV": 31, "1.25 eV": 25, "1.5 eV": 17, "2 eV": 18, "3 eV": 9.7, "5 eV": 4.0}, "plasmonic_quality_−ε1/ε2_at_633_nm": 0.49, "colour_CIELAB": {"L*": 84, "a*": -1, "b*": 3, "C*": 3}, "sunlight_absorbed_by_an_opaque_piece_percent": 29, "daylight_through_a_10_nm_film_percent": 24, "absorption_of_a_small_sphere_in_water_um2_per_um3": {"400 to 700 nm": 18, "700 to 1350 nm": 4.4}, "mean_interband_ε2_from_800_to_2500_nm": 43}, "structure": {"cell": {"a": 6.813}, "sites": [["Mg", "4a", 0, 0, 0], ["Pd", "4c", 0.25, 0.25, 0.25], ["Cu", "16e", 0.6249, 0.6249, 0.6249]], "relaxed_in": "r²SCAN", "starting_structure": "a calculated one from the Alexandria database"}, "ground_state": {"method": "r²SCAN", "program": "dft", "energy_above_hull_meV_per_atom": 67, "magnetic_order": "none"}, "notes_on_the_results": {"notes": ["The mean ε₁ first rises through zero at 6.91 eV, but with an ε₂ of 2.1 that is too damped to count as a plasmon. With such a loss a zero counts only if its width is under a fifth of its energy, and this one's width is 2.93 eV. The mean ε has no plasmon up to 24 eV.", "Up to 8 eV, the mean ε₂ of the transitions between bands has a local peak of 110 at 0.6 eV. It is already over 1 at 0.3 eV, the lowest energy that is looked at, so no onset is given.", "Between 0.5 and 5 eV, a small sphere of it in water absorbs with its most prominent peak at 4.39 eV, where its cross-section for each volume is 128 μm² per μm³ and ε is −3.0 + 3.6i. The sphere's plasmon needs ε₁ near −3.5 and a small ε₂."]}, "run_times": {"this_property": ["r²SCAN single point with independent-particle optics (6 atoms, 9×9×9 k-mesh, 84 bands, k·p interpolation between the k-points): 31 s on 4 vCPUs (AMD EPYC)."]}}